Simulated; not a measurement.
{"formula": "Ag3Bi8S13", "space_group": "C2/m", "property": "relaxed structure and formation energy", "method": {"name": "r²SCAN+rVV10", "program": "dft"}, "notes": ["A learned potential took the relaxation's first steps, and DFT finished it. No distortion of lower symmetry was looked for, except any that an order of spins or orbitals brings, so the crystal may be unstable against one.", "The values with spin–orbit coupling rest on a further run, with no atom moved. All the others leave it out. In our tests on four compounds of Pb, formation energies lay 0.12 eV per atom below measured enthalpies on average without the coupling, and 0.03 below with it.", "The hull is built from a list of measured and predicted phases of these elements, in the same method. Most of those were relaxed by a learned potential and then loosely by DFT, which in a few left the potential's cell as it was.", "In our tests the cohesive energies of 22 transition metals missed by 0.4 eV per atom on average, and a compound carries its elements' errors in proportion.", "Without spin–orbit coupling, which lowers free atoms of Tl, Pb, Bi and Po, the cohesive energy is too high.", "The states at the Fermi level are averaged over about 0.1 eV.", "A label such as Ag1 counts that element's sites, in the structure's order.", "The formation energy is relative to fcc Ag, rhombohedral Bi and orthorhombic S₈.", "Our list of phases has no other structure of this formula, so none was compared."], "structure": {"cell": {"a": 13.013, "b": 4.14, "c": 21.453, "beta": 93.75}, "sites": [["Ag", "2a", 0, 0, 0], ["Ag", "4i", 0.4131, 0, 0.6261], ["Bi", "4i", 0.0321, 0, 0.2146], ["Bi", "4i", 0.1386, 0, 0.5405], ["Bi", "4i", 0.2549, 0, 0.9175], ["Bi", "4i", 0.3104, 0, 0.2961], ["S", "2d", 0, 0.5, 0.5], ["S", "4i", 0.0535, 0, 0.6564], ["S", "4i", 0.103, 0, 0.1036], ["S", "4i", 0.2219, 0, 0.4222], ["S", "4i", 0.3291, 0, 0.7374], ["S", "4i", 0.357, 0, 0.0262], ["S", "4i", 0.3933, 0, 0.1859]], "relaxed_in": "r²SCAN+rVV10", "before_relaxation": {"source": "a calculated one from the Materials Project", "space_group": "C2/m", "cell": {"a": 13.201, "b": 4.171, "c": 21.844, "beta": 93.33}, "sites": [["Ag", "2a", 0, 0, 0], ["Ag", "4i", 0.4182, 0, 0.6246], ["Bi", "4i", 0.0228, 0, 0.2135], ["Bi", "4i", 0.1405, 0, 0.5417], ["Bi", "4i", 0.2597, 0, 0.9191], ["Bi", "4i", 0.301, 0, 0.2962], ["S", "2d", 0, 0.5, 0.5], ["S", "4i", 0.0642, 0, 0.6582], ["S", "4i", 0.0985, 0, 0.1031], ["S", "4i", 0.2226, 0, 0.423], ["S", "4i", 0.3415, 0, 0.7351], ["S", "4i", 0.3555, 0, 0.0278], ["S", "4i", 0.3845, 0, 0.1861]]}}, "values": {"formation_energy_eV_per_atom": -0.356, "energy_above_hull_meV_per_atom": 38, "cohesive_energy_eV_per_atom": 3.27, "band_gap_eV": 0.0, "states_at_fermi_level_per_eV_per_atom": 0.14, "unenhanced_sommerfeld_coefficient_mJ_per_K2_per_mol_of_atoms": 0.33, "density_g_per_cm3": 6.95, "volume_Å3_per_atom": 24.03, "magnetic_order": "none", "formation_energy_with_spin_orbit_eV_per_atom": -0.274, "band_gap_with_spin_orbit_eV": 0.0, "states_at_fermi_level_with_spin_orbit_per_eV_per_atom": 0.12, "dimensions_of_bonding": 3, "is_polar": false, "nearest_neighbours_Å": {"Ag–S": 2.52, "Bi–S": 2.61}, "neighbours": {"Ag1": "6 S (2 at 2.52 and 4 at 2.86 Å, the nearest two 180° apart) [AgS₆ octahedron, uneven bonds, angles 82 to 98°]", "Ag2": "6 S at 2.69 to 3.00 Å [AgS₆ octahedron, uneven bonds, angles 86 to 95°]", "Bi1, Bi2 and Bi4": "6 S at 2.61 to 3.05 Å [BiS₆ octahedron, uneven bonds, angles 86 to 96°]", "Bi3": "5 S (1 at 2.61, 2 at 2.83 and 2 at 2.84 Å)", "S1": "4 Bi at 2.84 Å and 2 Ag at 3.00 Å", "S2 and S4": "4 Bi at 2.79 to 3.05 Å and 2 Ag at 2.81 to 2.87 Å", "S3": "1 Ag at 2.52 Å and 3 Bi (1 at 2.61 and 2 at 2.83 Å)", "S5": "1 Ag at 2.69 Å and 4 Bi (2 at 2.82 and 2 at 2.89 Å)", "S6": "3 Bi (1 at 2.61 and 2 at 2.84 Å) and 2 Ag at 2.86 Å", "S7": "3 Bi (1 at 2.66 and 2 at 2.79 Å)"}, "shortest_distances_of_other_pairs_Å": {"Ag–Bi": 3.86, "Bi–Bi": 3.9}, "lowest_mixture_of_other_formulas": [{"formula": "AgBi3S5", "space_group": "C2/m", "share_of_atoms": 0.75, "formation_energy_eV_per_atom": -0.4, "structure_is_from": "the Materials Project"}, {"formula": "Bi2S3", "space_group": "Pnma", "share_of_atoms": 0.208, "formation_energy_eV_per_atom": -0.454, "structure_is_from": "the Materials Project"}, {"formula": "Ag", "share_of_atoms": 0.042}], "energy_above_that_mixture_meV_per_atom": 38}, "notes_on_the_results": {"notes": ["Through its 6 S, Ag1 shares edges with 2 Ag and 6 Bi, and corners with 6 Bi. Through its 6 S, Ag2 shares edges with 2 Ag and 10 Bi, and corners with 1 Ag (Ag–S–Ag 180°) and 4 Bi. Through its 5 to 6 S, each Bi shares edges with 2 to 5 Ag and 4 to 7 Bi, and corners with 1 to 2 Ag and 2 to 5 Bi (Bi–S–Bi 115 to 180°).", "No lower state came from starting with parallel spins.", "Its Fermi level lies about 0.6 eV above a gap of about 0.5 eV, with 1 electron between them for every 24 atoms."], "on_the_method": {"known_error": "On compounds with a large volume per atom in our tests, it missed measured formation enthalpies by 0.06 eV per atom and volumes by 1.7% on average. Its competing phases and elements may have used any of our builds. Put on one zero, their energies agreed within 0.13 meV per atom in nine of ten, but about one magnetic run in fifty ended in another state."}}, "run_times": {"relaxation_and_ground_state": ["The learned potential PET-MAD, first guess at the structure, which DFT may not use (24 atoms): 13 s on 4 vCPUs (Intel Xeon).", "r²SCAN+rVV10 single point, 5 runs (24 atoms): from 28 s (24 k-points, spin-polarised) to 90 s (160 k-points) on 4 vCPUs, summing to 4.6 min.", "r²SCAN+rVV10 single point (24 atoms, 160 k-points, spin-polarised): 4 s on one H100 GPU.", "r²SCAN+rVV10 relaxation (24 atoms, 80 k-points, 9 steps): 42 s on 16 vCPUs (Intel Xeon 6975P-C).", "r²SCAN+rVV10 single point with band energies (24 atoms, 80 k-points, bands at 140 k-points): 4 s on one H100 GPU.", "r²SCAN+rVV10 single point with density of states (24 atoms, 54 k-points, 432-point k-mesh for the density of states): 4 s on one H100 GPU.", "r²SCAN+rVV10+SOC single point with density of states (24 atoms, 54 k-points, 432-point k-mesh for the density of states): 7 s on one H100 GPU.", "Together these used 30 vCPU-minutes and 18 s of an H100."]}}